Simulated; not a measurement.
{"formula": "Cs2AgBaCl5", "space_group": "Cmc2_1", "property": "effective masses", "method": {"name": "r²SCAN+rVV10 without spin–orbit coupling or phonons, as the bare bands' conductivity masses, averaged over each edge's carriers at 300 K", "program": "The DFT code and BoltzTraP2 26.3.1", "known_error": "In our tests against HSE06 with spin–orbit coupling, r²SCAN's mean masses were 8% off for the electrons of 12 semiconductors and 13% off for the holes of nine, which were mostly too light."}, "notes": ["A carrier's mass is the harmonic mean over directions.", "The distance to the next band is the least at one k-point, among the states within 0.1 eV of the edge.", "Values are capped at 50 mₑ. A heavier mass is only rough, and the interpolation's noise can make it far too light.", "The remaining notes are on the crystal's structure and ground state.", "r²SCAN+rVV10 puts Cu's and Ag's filled d levels too high, so such a compound's gap is typically 1 to 2 eV too narrow, and can close."], "caution": "The crystal's structure or ground state is in some doubt; see the notes after the results.", "structure": {"cell": {"a": 4.627, "b": 18.864, "c": 13.852}, "sites": [["Cs", "4a", 0, 0.1084, 0], ["Cs", "4a", 0, 0.1312, 0.3526], ["Ag", "4a", 0, 0.4697, 0.2679], ["Ba", "4a", 0, 0.1866, 0.6614], ["Cl", "4a", 0, 0.0238, 0.6862], ["Cl", "4a", 0, 0.2938, 0.0204], ["Cl", "4a", 0, 0.3228, 0.31], ["Cl", "4a", 0, 0.3446, 0.6758], ["Cl", "4a", 0, 0.4847, 0.9383]], "relaxed_in": "r²SCAN+rVV10", "starting_structure": "a calculated one from the Alexandria database"}, "values": {"electron_mass_mₑ": 0.49, "electron_masses_by_direction_mₑ": {"along a": 0.37, "along c": 0.54, "along b": 0.65}, "electron_density_of_states_mass_mₑ": 0.49, "effective_density_of_conduction_states_at_300_K_per_cm3": 8.7e+18, "conduction_bottom_at": "Γ", "distance_to_the_next_conduction_band_eV": 0.46, "hole_mass_mₑ": 2.8, "hole_masses_by_direction_mₑ": {"along a": 1.6, "along c": 2.2, "along b": "over 50"}, "hole_density_of_states_mass_mₑ": 3.8, "effective_density_of_valence_states_at_300_K_per_cm3": 1.9e+20, "valence_top_at": "Γ", "distance_to_the_next_valence_band_eV": 0.0}, "ground_state": {"method": "r²SCAN+rVV10", "program": "dft", "energy_above_hull_meV_per_atom": 53, "magnetic_order": "none"}, "notes_on_the_results": {"notes": ["Holes, whose edge lies at Γ: 1.64 mₑ along a, 2.20 along c and 880 along b, with a harmonic mean of 2.82. Their density-of-states mass, with all bands and valleys, is 3.84 mₑ. At the edge's own wavevector, the next band lies 0.20 eV lower. Among the states within 0.1 eV of the edge, that vertical distance falls to zero.", "The remaining notes are on the crystal's structure and ground state.", "The crystal's relaxation moved far from the starting structure."]}, "run_times": {"this_property": ["r²SCAN+rVV10 single point with band energies, 6 runs (18 atoms, 20 k-points): from 9 s (bands at 28 k-points) to 48 s (bands at 320 k-points) on 16 vCPUs (AMD EPYC), summing to 2.6 min.", "r²SCAN+rVV10 single point with band energies (18 atoms, 20 k-points, bands at 1 k-point): 16 s on 4 vCPUs (AMD EPYC).", "BoltzTraP2, band interpolation and Boltzmann transport (18 atoms, 6 bands, 338 irreducible k-points): 13 s on 4 vCPUs (AMD EPYC).", "Together these used 44 vCPU-minutes."]}}